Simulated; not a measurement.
{"formula": "InRh3O6", "space_group": "Cmmm", "property": "magnetic ground state among collinear orders", "method": {"name": "r²SCAN", "program": "dft", "known_error": "On oxides and halides that come out as metals without a U in our tests, it told rightly whether a magnet has a net moment or is an antiferromagnet in 25 of 44, and gave moments to 32 of 38 that have no magnetic order. Its competing phases and elements may have used one too. Put on one zero, their energies agreed within 0.13 meV per atom in nine of ten, but about one magnetic run in fifty ended in another state."}, "notes": ["The moments are spins alone, and a site's is that within a sphere whose radius is about 0.4 of its atom's shortest bond. That holds only a third to three quarters of a 4d or 5d ion's spin.", "A label such as Rh1 counts that element's sites, in the structure's order.", "Without a U, r²SCAN can turn an insulating oxide or halide with moments into a metal.", "r²SCAN can give a metal moments that are too large, or that the real one lacks, and can choose the wrong order."], "caution": "Some of these results are doubtful; see the notes after them.", "structure": {"cell": {"a": 7.108, "b": 10.045, "c": 3.16}, "sites": [["In", "2a", 0, 0, 0], ["Rh", "2b", 0.5, 0, 0], ["Rh", "4f", 0.25, 0.25, 0.5], ["O", "4j", 0, 0.1511, 0.5], ["O", "8p", 0.2019, 0.3697, 0]], "relaxed_in": "r²SCAN", "starting_structure": "a calculated one from the Alexandria database"}, "values": {"magnetic_order": "antiferromagnetic", "kind_of_order_is_decided_in_this_method": true, "net_moment_μB_per_formula_unit": 0.0, "site_moments_μB": {"Rh1": [0.62, -0.62], "Rh2": [0.05, -0.05, 0.0], "O2": [0.04, -0.04]}, "list_of_orders": [{"order": "the ground state's order (spins opposed in half of the Rh1–Rh1 pairs at 3.16 Å and half at 6.15 Å)", "energy_meV_per_magnetic_atom": -5.0}, {"order": "spins opposed in half of the Rh1–Rh1 pairs at 3.16 Å and none at 6.15 Å", "energy_meV_per_magnetic_atom": -0.1}, {"order": "parallel spins", "energy_meV_per_magnetic_atom": 0}, {"order": "spins opposed in half of the Rh1–Rh1 pairs at 3.16 Å and all at 6.15 Å", "energy_meV_per_magnetic_atom": 2.9}, {"order": "spins opposed in all of the Rh1–Rh1 pairs at 3.16 Å and all at 6.15 Å", "energy_meV_per_magnetic_atom": 7.9}]}, "ground_state": {"method": "r²SCAN", "program": "dft", "energy_above_hull_meV_per_atom": 9}, "notes_on_the_results": {"notes": ["By their coarse meshes of k-points, the list's energies can be several meV off.", "Spins are opposed in half of the Rh1–Rh1 pairs at 3.16 Å.", "This is the lowest state found from 14 collinear starts. The list's distances and energies, per magnetic atom, are from rougher runs with fewer k-points, on the structure relaxed from parallel spins. With the two compared states relaxed and with the full k-points, this state lies 4.9 meV per magnetic atom below parallel spins. The list leaves out further states, from +5.9 up. The atoms that count as magnetic here are 1/3 of the Rh.", "The ground state leaves out spin–orbit coupling, which is strong on Rh, and can change or remove the moments, and with them the order and any gap."]}}